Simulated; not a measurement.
{"formula": "ZnSc2F8", "space_group": "C2/m", "property": "dielectric response", "method": {"name": "r²SCAN perturbation theory, at 0 K", "program": "dft", "known_error": "In our tests against measurements, in r²SCAN, electronic permittivities under 5, in transition metals' compounds, were typically 10% off (4 crystals), and static ones under 20 were 4% off (85, mostly measured at room temperature)."}, "notes": ["The indices and the reflectance, at normal incidence, hold well below the gap and above the vibrations, and the polarisability is by Clausius and Mossotti's relation. A single permittivity is a mean over directions, and the single index and the reflectance follow from the mean electronic permittivity. The principal indices are listed lowest first, and the birefringence is their spread.", "Tensors have x along a and y in the plane of a and b, and a Born tensor is that of the atom at its site's listed position, with a row for each direction of the field. An element's sites are numbered in the structure's order.", "The listed frequencies are harmonic, at Γ and transverse, with each degenerate set given once. Stability away from Γ wasn't calculated.", "The remaining notes are on the crystal's structure and ground state.", "The gap of a halide in r²SCAN is typically 25 to 35% too narrow, by our tests."], "values": {"static_permittivity": 8.78, "electronic_permittivity": 2.48, "ionic_permittivity": 6.31, "refractive_index": 1.57, "principal_refractive_indices": [1.53, 1.567, 1.621], "birefringence": 0.091, "reflectance_below_the_gap": 0.05, "electronic_polarisability_Å3_per_formula_unit": 10.5, "static_permittivity_tensor": [[8.42, 0, 0.71], [0, 10.9, 0], [0.71, 0, 7.02]], "electronic_permittivity_tensor": [[2.62, 0, -0.06], [0, 2.46, 0], [-0.06, 0, 2.35]], "born_charges_e": [{"site": "Zn", "mean": 2.45, "tensor": [[2.6, 0, 0.04], [0, 2.07, 0], [0.06, 0, 2.67]]}, {"site": "Sc", "mean": 3.61, "tensor": [[4.06, 0, -0.26], [0, 3.76, 0], [-0.27, 0, 3.02]]}, {"site": "F1", "mean": -1.21, "tensor": [[-1.78, 0, 0.66], [0, -0.71, 0], [0.66, 0, -1.12]]}, {"site": "F2", "mean": -1.19, "tensor": [[-1.78, 0, 0.18], [0, -0.68, 0], [0.16, 0, -1.09]]}, {"site": "F3", "mean": -1.22, "tensor": [[-0.9, 0.07, -0.3], [0.06, -1.7, -0.2], [-0.29, -0.13, -1.07]]}], "infrared_active_frequencies_cm-1": [97, 140, 163, 227, 228, 235, 250, 261, 310, 320, 368, 369, 402, 483, 578], "permittivity_that_each_adds": [0.09, 1.25, 1.09, 0.59, 0.42, 0.38, 0.0, 0.12, 0.04, 0.33, 0.85, 0.22, 0.48, 0.25, 0.21], "other_optical_frequencies_cm-1": [86, 94, 142, 199, 233, 236, 305, 310, 324, 356, 383, 417, 429, 468, 606], "highest_polar_longitudinal_frequency_cm-1": 705}, "structure": {"cell": {"a": 8.576, "b": 6.507, "c": 4.941, "beta": 104.93}, "sites": [["Zn", "2a", 0, 0, 0], ["Sc", "4i", 0.3203, 0, 0.5704], ["F", "4i", 0.155, 0, 0.7827], ["F", "4i", 0.435, 0, 0.249], ["F", "8j", 0.1481, 0.1958, 0.2894]], "relaxed_in": "r²SCAN", "starting_structure": "a calculated one from the Alexandria database"}, "ground_state": {"method": "r²SCAN", "program": "dft", "energy_above_hull_meV_per_atom": 35, "magnetic_order": "none"}, "notes_on_the_results": {"notes": ["Of the 6.31 that the ions add to the mean permittivity, 1.25 comes from the vibration at 140 cm⁻¹ (kinetic energy 65% Zn and 34% F), 1.09 from that at 163 cm⁻¹ (73% F and 24% Zn) and 0.85 from that at 368 cm⁻¹ (75% F and 24% Sc). The polar vibrations' mean frequency, weighted by what each adds and taken over inverse squares, is 204 cm⁻¹. That leaves out those under 140 cm⁻¹, which together add only 0.09.", "The lowest optical vibration's kinetic energy is 99% F, and the highest one's 89% F and 11% Sc.", "The structure's symmetry forbids piezoelectricity."]}, "run_times": {"this_property": ["r²SCAN DFPT Γ-point phonons, permittivity and Born charges with their ground state (11 atoms, 75 k-points, further k-points of its own for the field's response): 27 s on 16 vCPUs (Intel Xeon)."]}}